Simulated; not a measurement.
{"formula": "CrGeON", "space_group": "P4/nmm", "property": "electric field gradients and quadrupole couplings", "method": {"name": "r²SCAN+rVV10", "program": "dft", "known_error": "In our tests on 74 crystals, none a known magnet or with a U, 83 quadrupole couplings lay typically 10% from the measured ones, but small ones can be far off, and in four salts with nearly degenerate d orbitals Fe's Mössbauer splittings were mostly 1.6 to 3 times too large."}, "notes": ["The gradients are for atoms at rest. Vzz is the tensor's principal value of largest size. A coupling is the size of eQVzz/h, for the isotope's tabulated quadrupole moment Q (Stone, IAEA, INDC(NDS)-0833, 2021).", "The gradients are those of the magnetic state, whose order, uneven filling of the orbitals or slight distortion can give a site a gradient or an asymmetry that the structure's symmetry forbids. Where it makes a site's atoms differ, the largest is given. An NQR line leaves out the hyperfine field of that order, which would split it.", "The remaining notes are on the crystal's structure and ground state.", "r²SCAN+rVV10 can give a metal moments that are too large, or that the real one lacks, and can choose the wrong order."], "caution": "Some of these results are doubtful; see the notes after them.", "structure": {"origin_choice": 2, "cell": {"a": 3.621, "c": 7.943}, "sites": [["Cr", "2a", 0.75, 0.25, 0], ["Ge", "2c", 0.25, 0.25, 0.373], ["O", "2b", 0.75, 0.25, 0.5], ["N", "2c", 0.25, 0.25, 0.9169]], "relaxed_in": "r²SCAN+rVV10", "starting_structure": "a calculated one from the Open Quantum Materials Database"}, "values": {"sites": {"Cr": {"Vzz_1e21_V_per_m2": 7.79, "asymmetry": 0.0, "isotope": "53Cr", "quadrupole_coupling_size_MHz": 28.2, "highest_NQR_line_MHz": 14.1}, "Ge": {"Vzz_1e21_V_per_m2": -10.5, "asymmetry": 0.0, "isotope": "73Ge", "quadrupole_coupling_size_MHz": 49.8, "highest_NQR_line_MHz": 8.29}, "O": {"Vzz_1e21_V_per_m2": -0.87, "asymmetry": 0.0, "isotope": "17O", "quadrupole_coupling_size_MHz": 0.537, "highest_NQR_line_MHz": 0.161}, "N": {"Vzz_1e21_V_per_m2": -0.66, "asymmetry": 0.0, "Vzz_axis": "along c", "isotope": "14N", "quadrupole_coupling_size_MHz": 0.326, "highest_NQR_line_MHz": 0.244}}}, "ground_state": {"method": "r²SCAN+rVV10", "program": "dft", "energy_above_hull_meV_per_atom": 576, "magnetic_order": "antiferromagnetic", "kind_of_order_is_decided_in_this_method": false}, "notes_on_the_results": {"notes": ["At N, a coarser mesh of k-points changes the gradient by 10%.", "By Löwdin's projections, N's p orbital along the axis of Vzz holds 1.42 electrons, and the two across it 1.35 each on average. These counts move charge from anions to cations, so they compare only between sites with like neighbours, and to about 0.03 electron. In our tests an imbalance of under 0.2 electron followed the gradient poorly.", "At Cr, Ge and O, a coarser mesh of k-points may change the gradient by up to a quarter, or by 0.04 × 10²¹ V/m² where it is small.", "The remaining notes are on the crystal's structure and ground state.", "The magnetic order is undecided, since the lowest states are too close to rank with confidence.", "The ground state's bands, in r²SCAN+rVV10, touch or overlap only slightly, and that functional can close a real gap."]}, "run_times": {"this_property": ["r²SCAN+rVV10 single point with electric field gradients, 2 runs (16 atoms, spin-polarised): 30 s (400 k-points) and 76 s (900 k-points) on 16 vCPUs (Intel Xeon).", "r²SCAN+rVV10 single point (16 atoms, 400 k-points, spin-polarised): 43 s on 16 vCPUs (Intel Xeon).", "Together these used 40 vCPU-minutes."]}}